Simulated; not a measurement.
{"series": "Knocking atoms off bare Al(110), then modified (added Br: 12 in the cell, or 13.3 per nm²), along the normal", "what_changes": "the kicked atoms", "about": "These values are gathered from the members' own records, and the series may have further members that aren't given here. A pair of members is compared in the methods that have both. The methods disagree on it if two put it in opposite orders, each by more than any stated margin, and it's otherwise too close to tell if one is within that margin. Signs are counted likewise. A percentage is null where the mean size is within the margin. Agreement between methods doesn't show that they're right.", "quantities": [{"quantity": "the least kick that takes it off, in eV", "methods_and_checks": ["Molecular dynamics in r²SCAN in VASP, on few k-points, with each threshold found to within 3%. Where surfaces are compared, each has one site, chosen for its few bonds to the host, and beside a foreign atom if any is. It needn't be the easiest site. A group's atoms all get the same velocity, and the threshold for a recoil of just one of them could be quite different. A sample was searched again in other functionals. Three thresholds in r²SCAN were checked against electron-beam damage. A threshold's largest part is the energy to free an atom, which was checked by 24 elements' cohesive energies, without zero-point or spin–orbit terms. In r²SCAN those are a mean of 0.36 eV (6%) off, and the differences between elements 0.51 eV (25%), of which 94% have the right sign. The three thresholds meet the marks that were set beforehand, but those differences miss theirs, of 20%, so a comparison between elemental solids is rough."], "members": [{"member": "AlBr from atom 59, with 7 bonds to Al", "note": "Al₃Br₇ leaves. A weaker kick tears the group apart, so this doesn't show how strongly its leading atom is held. Its own record lists doubts.", "r²SCAN": 9.82}, {"member": "AlBr₃ from atom 57, with 1 bond to Br", "note": "Its own record lists doubts.", "r²SCAN": 1.77}, {"member": "Br from atom 64, with 1 bond to Al", "note": "A kick of 4.735 eV lifted a chain or cluster that spans the cell. Every cell is kicked alike, so a lone recoil wouldn't do that, and this cell is too small to give its threshold."}]}, {"quantity": "the frozen removal energy, in eV", "methods_and_checks": ["In VASP, on few k-points. The energy to take the kicked atoms far away with every atom frozen, theirs and the slab's, as single points on the r²SCAN structure. The slab and the free atoms are each neutral, and each the lowest that a few starting spins led to. The other methods start from r²SCAN's electronic states, and only rVV10 has long-range dispersion. Nothing relaxes, so it's more than a desorption energy. It can't be measured."], "members": [{"member": "AlBr from atom 59, with 7 bonds to Al", "note": "Its own record lists doubts.", "r²SCAN": 4.15, "r²SCAN+rVV10": 4.57, "PBEsol": 4.17, "RPBE": 3.02}, {"member": "AlBr₃ from atom 57, with 1 bond to Br", "note": "Its own record lists doubts.", "r²SCAN": 1.38, "r²SCAN+rVV10": 1.99, "PBEsol": 1.33, "RPBE": 0.34}, {"member": "Br from atom 64, with 1 bond to Al", "r²SCAN": 4.26, "r²SCAN+rVV10": 4.42, "PBEsol": 4.34, "RPBE": 3.8}], "agreement": {"margin": 0.1, "all methods": {"on_each_member's_sign": {"agree": 3, "disagree": 0}, "on_each_pair's_order": {"agree": 2, "disagree": 1}}, "r²SCAN+rVV10 against r²SCAN": {"on_each_member's_sign": {"agree": 3, "disagree": 0}, "on_each_pair's_order": {"agree": 2, "disagree": 1}, "mean_difference": 0.397, "mean_absolute_difference_as_percent_of_the_mean_size": 12.2, "mean_absolute_difference_in_changes_between_members_as_percent_of_their_mean_size": 15.6}, "PBEsol against r²SCAN": {"on_each_member's_sign": {"agree": 3, "disagree": 0}, "on_each_pair's_order": {"agree": 3, "disagree": 0}, "mean_difference": 0.0167, "mean_absolute_difference_as_percent_of_the_mean_size": 1.5, "mean_absolute_difference_in_changes_between_members_as_percent_of_their_mean_size": 4.5}, "RPBE against r²SCAN": {"on_each_member's_sign": {"agree": 3, "disagree": 0}, "on_each_pair's_order": {"agree": 3, "disagree": 0}, "mean_difference": -0.877, "mean_absolute_difference_as_percent_of_the_mean_size": 26.9, "mean_absolute_difference_in_changes_between_members_as_percent_of_their_mean_size": 23.3}}}]}